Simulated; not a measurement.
{"formula": "KAgPuTeSe2", "space_group": "P2_1/m", "property": "relaxed structure and formation energy", "method": {"name": "r²SCAN+rVV10", "program": "dft", "known_error": "On compounds of Pa to Cm in our tests, with or without rVV10, it missed over 50 measured formation enthalpies by 0.07 to 0.08 eV per atom and 147 volumes by 2.2% on average."}, "notes": ["The values with spin–orbit coupling rest on a further run, with no atom moved and the spins started along c. All the others leave it out. With Pa to Cm we haven't tested the coupling's effect on the formation energy against measurement, and it can differ much between functionals and between programs.", "The hull is built from a list of measured and predicted phases of these elements, in the same method. Most of those were relaxed by a learned potential and then loosely by DFT, which in a few left the potential's cell as it was.", "In our tests the cohesive energies of 22 transition metals missed by 0.4 eV per atom on average, and a compound carries its elements' errors in proportion.", "In our tests the cohesive energies of Th to Cm missed by up to 1 eV per atom.", "The density takes Pu's mass number as 244.", "The states at the Fermi level are averaged over about 0.1 eV.", "A label such as Se1 counts that element's sites, in the structure's order.", "Our list of phases has no other structure of this formula, so none was compared.", "A partly filled 5f shell has several states in r²SCAN, and a calculation can end in one that is up to 0.1 eV per atom above the lowest, with another gap and another ranking of the magnetic orders. In our tests, r²SCAN's volumes for metals with moments on plutonium ran from 6% too small to 10% too large.", "The moments on plutonium are the spins alone, without the orbital moment, which opposes the spin and is usually as large or larger. The real moments on plutonium, and their order, may be quite different, and in many such metals they vanish. With five 5f electrons plutonium's real moment is about 1 μB at most, and with six it is zero, so a larger spin here doesn't mean a larger real moment.", "Plutonium has no stable isotope, so this crystal is radioactive.", "DFT can miss strong correlation in the 5f bands of plutonium, so the real states at the Fermi level may be quite different.", "r²SCAN+rVV10 can give a metal moments that are too large, or that the real one lacks, and can choose the wrong order."], "caution": "Some of these results are doubtful; see the notes after them.", "structure": {"cell": {"a": 8.682, "b": 4.238, "c": 9.935, "beta": 105.55}, "sites": [["K", "2e", 0.1941, 0.25, 0.2247], ["Ag", "2e", 0.0794, 0.25, 0.5884], ["Pu", "2e", 0.6746, 0.25, 0.1513], ["Te", "2e", 0.7361, 0.25, 0.4709], ["Se", "2e", 0.1139, 0.25, 0.8648], ["Se", "2e", 0.5499, 0.25, 0.8545]], "relaxed_in": "r²SCAN+rVV10", "before_relaxation": {"source": "a calculated one from the Open Quantum Materials Database", "space_group": "P2_1/m", "cell": {"a": 8.665, "b": 4.24, "c": 10.456, "beta": 107.55}, "sites": [["K", "2e", 0.2192, 0.25, 0.2469], ["Ag", "2e", 0.0755, 0.25, 0.5956], ["Pu", "2e", 0.6801, 0.25, 0.1467], ["Te", "2e", 0.7312, 0.25, 0.4529], ["Se", "2e", 0.1028, 0.25, 0.8587], ["Se", "2e", 0.5463, 0.25, 0.8635]]}}, "values": {"formation_energy_eV_per_atom": -1.214, "energy_above_hull_meV_per_atom": 31, "cohesive_energy_eV_per_atom": 3.83, "band_gap_eV": 0.0, "states_at_fermi_level_per_eV_per_atom": 0.44, "unenhanced_sommerfeld_coefficient_mJ_per_K2_per_mol_of_atoms": 1.03, "density_g_per_cm3": 6.38, "volume_Å3_per_atom": 29.35, "magnetic_order": "ferromagnetic", "kind_of_order_is_decided_in_this_method": false, "net_moment_μB_per_formula_unit": 4.25, "formation_energy_with_spin_orbit_eV_per_atom": -1.222, "band_gap_with_spin_orbit_eV": 0.0, "states_at_fermi_level_with_spin_orbit_per_eV_per_atom": 0.51, "dimensions_of_bonding": 3, "is_polar": false, "nearest_neighbours_Å": {"Ag–Se": 2.68, "Ag–Te": 2.81, "Pu–Se": 2.84, "K–Se": 3.31}, "neighbours": {"K": "5 Se (2 at 3.31, 2 at 3.34 and 1 at 3.46 Å) and 2 Te at 3.61 Å", "Ag": "1 Se at 2.68 Å, 3 Te (2 at 2.81 and 1 at 2.89 Å) and 2 Ag at 2.86 Å [AgSeTe₃ tetrahedron, angles 98 to 120°]", "Pu": "5 Se (2 at 2.84, 1 at 2.86 and 2 at 2.87 Å) and 1 Te at 3.07 Å [PuSe₅Te octahedron, angles 84 to 97°]", "Te": "3 Ag (2 at 2.81 and 1 at 2.89 Å), 1 Pu at 3.07 Å and 2 K at 3.61 Å", "Se1": "1 Ag at 2.68 Å, 2 Pu at 2.84 Å and 3 K (2 at 3.34 and 1 at 3.46 Å)", "Se2": "3 Pu (1 at 2.86 and 2 at 2.87 Å) and 2 K at 3.31 Å"}, "shortest_distances_of_other_pairs_Å": {"Ag–Pu": 3.57, "K–Ag": 3.99}, "lowest_mixture_of_other_formulas": [{"formula": "KPuSe2", "space_group": "R-3m", "share_of_atoms": 0.667, "formation_energy_eV_per_atom": -1.837, "structure_is_from": "Alexandria"}, {"formula": "Ag2Te", "space_group": "P2_1/c", "share_of_atoms": 0.25, "formation_energy_eV_per_atom": -0.082, "structure_is_from": "our own calculations"}, {"formula": "Te", "share_of_atoms": 0.083}], "energy_above_that_mixture_meV_per_atom": 31}, "notes_on_the_results": {"notes": ["DFT reaches this structure both by itself and after a learned potential has taken the relaxation's first steps. No distortion of lower symmetry was looked for, except any that an order of spins or orbitals brings, so the crystal may be unstable against one.", "Through its 3 Te and 1 Se, Ag shares edges with 2 Ag and 2 Pu, and corners with 2 Ag (Ag–Te–Ag 98°) and 1 Pu. Through its 1 Te and 5 Se, Pu shares edges with 2 Ag and 4 Pu, and a corner with 1 Ag. That count leaves out K.", "The formation energy is relative to bcc K, fcc Ag, distorted δ-Pu (not its usual form, antiferromagnetic in r²SCAN+rVV10, unlike the real metal), trigonal Te and trigonal Se.", "The magnetic order is undecided, since the lowest states are too close to rank with confidence.", "A distortion to a lower symmetry strains the crystal by up to 0.2% and shifts atoms by up to 0.03 Å, which is averaged out in the structure that is given. Before that averaging, half of Pu has 5 Se (2 at 2.84, 2 at 2.87 and 1 at 2.89 Å) and half has 5 Se at 2.83 to 2.86 Å."]}, "run_times": {"relaxation_and_ground_state": ["The learned potential PET-OMat, first guess at the structure, which DFT may not use (12 atoms): 7 s on 4 vCPUs (AMD EPYC).", "r²SCAN+rVV10 single point, 2 runs (12 atoms, 30 k-points, spin-polarised): 4.1 to 11 min each on 4 vCPUs (Intel Xeon).", "r²SCAN+rVV10 single point, 15 runs (spin-polarised): from 23 s (12 atoms, 100 k-points, light settings) to 18 min (48 atoms, 24 k-points, light settings) on 16 vCPUs, summing to 73 min.", "r²SCAN+rVV10 single point, 5 runs (spin-polarised): from 7.3 min (12 atoms, 270 k-points) to 63 min (48 atoms, 24 k-points, light settings) on 32 vCPUs, summing to 3.5 h.", "r²SCAN+rVV10 relaxation, 4 runs (spin-polarised): from 4.2 min (24 atoms, 60 k-points, 5 steps) to 3.1 h (48 atoms, 36 k-points, 7 steps) on 16 vCPUs, summing to 3.4 h.", "r²SCAN+rVV10 relaxation, 2 runs (48 atoms, spin-polarised): 3.7 h (36 k-points, 5 steps) and 4.0 h (96 k-points, 6 steps) on 32 vCPUs (Intel Xeon).", "r²SCAN+rVV10 relaxation, with its SCF unconverged, 2 runs (48 atoms, 36 k-points, spin-polarised): 39 min and 3.8 h (6 steps) on 16 vCPUs (Intel Xeon).", "r²SCAN+rVV10 single point, with its SCF unconverged, 3 runs (48 atoms, 24 k-points, spin-polarised, light settings): 16 to 40 min each on 16 vCPUs, summing to 75 min.", "r²SCAN+rVV10 relaxation, out of memory (48 atoms, 36 k-points, spin-polarised): 4 s on 32 vCPUs (Intel Xeon).", "r²SCAN+rVV10 single point with band energies (12 atoms, 270 k-points, bands at 346 k-points, spin-polarised): 5.9 min on 16 vCPUs (AMD EPYC).", "r²SCAN+rVV10 single point with density of states (12 atoms, 63 k-points, 504-point k-mesh for the density of states, spin-polarised): 3.9 min on 16 vCPUs (Intel Xeon).", "r²SCAN+rVV10+SOC single point with density of states (12 atoms, 63 k-points, 504-point k-mesh for the density of states): 54 min on 16 vCPUs (Intel Xeon).", "Together these used 541 vCPU-hours."]}}